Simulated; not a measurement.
{"formula": "CaV(AsO4)2", "space_group": "C2/m", "property": "refractive index and optical absorption", "method": {"name": "r²SCAN+U by independent particles, moved to HSE06's gap, without excitons, local fields, phonons or spin–orbit coupling", "program": "dft", "known_error": "We have no test on magnets, and in our tests on 54 other crystals with direct gaps over 1.2 eV, it missed the refractive index measured below the gap by 3% on average."}, "notes": ["In a magnet one shift for all transitions is crude, and those within an ion's own shell, which colour many such crystals, are missing.", "The onsets share the error of HSE06's gap. In our tests on seven magnetic oxides of Ti or V, HSE06's gap was 0.9 to 2.2 eV wider than the measured one.", "The remaining notes are on the crystal's structure and ground state.", "r²SCAN+U can choose the wrong magnetic order, or give one to a crystal that really has none.", "A U can give moments to a compound with one d electron that really has none, as it does the metal SrVO₃, and VO₂, whose ions really pair."], "structure": {"cell": {"a": 7.975, "b": 5.482, "c": 7.028, "beta": 92.34}, "sites": [["Ca", "2a", 0, 0, 0], ["V", "2c", 0, 0, 0.5], ["As", "4i", 0.3671, 0, 0.7253], ["O", "4i", 0.2302, 0, 0.5328], ["O", "4i", 0.2872, 0, 0.9373], ["O", "8j", 0.0147, 0.2426, 0.2936]], "relaxed_in": "r²SCAN+U (U = 1 eV on V)", "starting_structure": "a calculated one from the Alexandria database"}, "values": {"refractive_index_at_long_wavelengths": 1.9, "electronic_permittivity": 3.62, "refractive_index_at_589_nm": 1.96, "refractive_index_at_589_nm_by_polarisation": {"along b": 1.91, "at 16° from c": 1.93, "at 19° from a": 2.03}, "birefringence_at_long_wavelengths": 0.105, "birefringence_at_589_nm": 0.123, "abbe_number": 22, "onset_of_direct_absorption_at_1_per_μm_eV": 3.33, "onset_above_band_gap_eV": 0.17, "onset_of_direct_absorption_at_10_per_μm_eV": 4.37, "direct_absorption_at_589_nm_per_μm": 0, "efficiency_of_an_ideal_solar_cell_0.5_μm_thick_by_direct_absorption_percent": 1.3}, "ground_state": {"method": "r²SCAN+U", "program": "dft", "energy_above_hull_meV_per_atom": 42, "magnetic_order": "antiferromagnetic"}, "notes_on_the_results": {"notes": ["Every transition is moved up by 1.62 eV, which makes the least direct gap 3.31 eV, as in HSE06. The band gap in HSE06 is 3.16 eV, and without phonons nothing is absorbed between the two.", "The transition across r²SCAN+U's least direct gap is forbidden or nearly so: its Kane energy 2|p|²/m is under 0.01 eV. No transition at that point up to 3.0 eV higher has a mean Kane energy of 1 eV.", "Some polarisation reaches 1 per μm at 3.31 eV, and at 4.01 eV all of them do, a spread of 0.69 eV. The first polarisation lies at 45° from b and the last at 24° from a, 38° apart. In between, the strongest absorption falls back to 0.31 per μm, at 3.67 eV.", "Up to 10 eV, the mean ε₂, smoothed by 0.1 eV, has peaks of 2.6 at 5.1 eV and 3.3 at 7.8 eV.", "Sunlight (AM1.5G) offers 1.2 mA/cm² above the band gap of 3.16 eV, of which a film 500 nm thick on a mirror, with no reflection at its front, absorbs 0.5 by direct transitions. With only the radiative loss of a perfect absorber with that gap, a film's efficiency would be 1.3%."]}, "run_times": {"this_property": ["HSE06 single point (24 atoms, 32 k-points, spin-polarised): 61 s on 16 vCPUs (AMD EPYC).", "r²SCAN+U single point with independent-particle optics, 2 runs (24 atoms, 150 k-points, spin-polarised): 72 s (1 k-point for the optics, 54 empty bands) and 33 min (88 empty bands, k·p interpolation between the k-points) on 16 vCPUs (AMD EPYC).", "Together these used 9.4 vCPU-hours."]}}